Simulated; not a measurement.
{"formula": "Ta3MoMn8", "space_group": "P3m1", "property": "relaxed structure and formation energy", "method": {"name": "r²SCAN", "program": "dft", "known_error": "On magnetic metals in our tests, it missed measured formation enthalpies by 0.08 eV per atom and volumes by 2% on average. Its competing phases and elements may have used any of our builds. Put on one zero, their energies agreed within 0.13 meV per atom in nine of ten, but about one magnetic run in fifty ended in another state."}, "notes": ["A learned potential took the relaxation's first steps, and DFT finished it. No distortion of lower symmetry was looked for, except any that an order of spins or orbitals brings, so the crystal may be unstable against one.", "The values with spin–orbit coupling rest on a further run, with no atom moved and the spins started along c. All the others leave it out.", "The hull is built from a list of measured and predicted phases of these elements, in the same method. Most of those were relaxed by a learned potential and then loosely by DFT, which in a few left the potential's cell as it was.", "In our tests the cohesive energies of 22 transition metals missed by 0.4 eV per atom on average, and a compound carries its elements' errors in proportion.", "The states at the Fermi level are averaged over about 0.1 eV.", "A label such as Ta1 counts that element's sites, in the structure's order.", "The formation energy is relative to bcc Ta, bcc Mo and antiferromagnetic δ-Mn (lower in r²SCAN than its usual form).", "Our list of phases has no other structure of this formula, so none was compared.", "A non-collinear magnetic order, of which none was calculated, may be lower.", "r²SCAN can give a metal moments that are too large, or that the real one lacks, and can choose the wrong order."], "caution": "Some of these results are doubtful; see the notes after them.", "values": {"formation_energy_eV_per_atom": -0.052, "energy_above_hull_meV_per_atom": 27, "cohesive_energy_eV_per_atom": 4.66, "band_gap_eV": 0.0, "states_at_fermi_level_per_eV_per_atom": 0.67, "unenhanced_sommerfeld_coefficient_mJ_per_K2_per_mol_of_atoms": 1.58, "density_g_per_cm3": 10.56, "volume_Å3_per_atom": 14.14, "magnetic_order": "antiferromagnetic", "kind_of_order_is_decided_in_this_method": true, "net_moment_μB_per_formula_unit": 0.0, "formation_energy_with_spin_orbit_eV_per_atom": -0.057, "band_gap_with_spin_orbit_eV": 0.0, "states_at_fermi_level_with_spin_orbit_per_eV_per_atom": 0.65, "dimensions_of_bonding": 3, "is_polar": true, "nearest_neighbours_Å": {"Mn–Mn": 2.4, "Ta–Mn": 2.86, "Ta–Mo": 2.87}, "neighbours": {"Ta1": "12 Mn (3 at 2.86, 6 at 2.88 and 3 at 2.91 Å), 1 Ta at 2.91 Å and 3 Mo at 3.05 Å", "Ta2": "12 Mn (6 at 2.87, 3 at 2.90 and 3 at 2.92 Å) and 4 Ta (1 at 2.91 and 3 at 3.08 Å)", "Ta3": "12 Mn (6 at 2.86 and 6 at 2.92 Å), 1 Mo at 2.87 Å and 3 Ta at 3.08 Å", "Mo": "4 Ta (1 at 2.87 and 3 at 3.05 Å) and 12 Mn (6 at 2.87, 3 at 2.88 and 3 at 2.91 Å)", "Mn1": "6 Mn at 2.48 Å and 6 Ta at 2.92 Å [icosahedron]", "Mn2": "6 Mn at 2.48 Å, 3 Ta at 2.91 Å and 3 Mo at 2.91 Å [icosahedron]", "Mn3": "6 Mn (2 at 2.40, 2 at 2.48 and 2 at 2.56 Å), 5 Ta (2 at 2.87, 2 at 2.88 and 1 at 2.92 Å) and 1 Mo at 2.88 Å [icosahedron]", "Mn4": "6 Mn (2 at 2.40, 2 at 2.48 and 2 at 2.56 Å), 4 Ta (3 at 2.86 and 1 at 2.90 Å) and 2 Mo at 2.87 Å [icosahedron]"}, "lowest_mixture_of_other_formulas": [{"formula": "Mn", "share_of_atoms": 0.472}, {"formula": "TaMn", "space_group": "Pm-3m", "share_of_atoms": 0.389, "formation_energy_eV_per_atom": -0.131, "structure_is_by_analogy": true}, {"formula": "Ta2Mo3", "space_group": "I4/mmm", "share_of_atoms": 0.139, "formation_energy_eV_per_atom": -0.199, "structure_is_from": "Alexandria"}], "energy_above_that_mixture_meV_per_atom": 27}, "structure": {"cell": {"a": 4.96, "c": 7.961}, "sites": [["Ta", "1a", 0, 0, 0], ["Ta", "1a", 0, 0, 0.3661], ["Ta", "1b", "1/3", "2/3", 0.5076], ["Mo", "1b", "1/3", "2/3", 0.8678], ["Mn", "1c", "2/3", "1/3", 0.4358], ["Mn", "1c", "2/3", "1/3", 0.9352], ["Mn", "3d", 0.4945, 0.5055, 0.185], ["Mn", "3d", 0.8389, 0.1611, 0.6859]], "relaxed_in": "r²SCAN", "before_relaxation": {"source": "a guess, made by putting other elements into another crystal's structure, and relaxing or resizing it with learned potentials", "space_group": "P3m1", "cell": {"a": 4.876, "c": 7.773}, "sites": [["Ta", "1a", 0, 0, 0], ["Ta", "1a", 0, 0, 0.3792], ["Ta", "1b", "1/3", "2/3", 0.5118], ["Mo", "1b", "1/3", "2/3", 0.8754], ["Mn", "1c", "2/3", "1/3", 0.4393], ["Mn", "1c", "2/3", "1/3", 0.9408], ["Mn", "3d", 0.4978, 0.5022, 0.1883], ["Mn", "3d", 0.8342, 0.1658, 0.693]]}}, "notes_on_the_results": {"notes": ["The relaxed crystal is itself among the listed phases, one built by analogy with a form of Ta₃Mn₈Os.", "In its magnetic order, a distortion strains the crystal by up to 1.1% and shifts atoms by up to 0.08 Å, which is averaged out in the structure that is given."]}, "run_times": {"relaxation_and_ground_state": ["The learned potential PET-OMat, first guess at the structure, which DFT may not use (12 atoms): 12 s on 4 vCPUs (AMD EPYC).", "r²SCAN single point, 2 runs (12 atoms, spin-polarised): 75 s (288 k-points, light settings) and 4.1 min (75 k-points) on 4 vCPUs (AMD EPYC).", "r²SCAN single point (12 atoms, 320 k-points, spin-polarised, light settings): 2.7 min on 16 vCPUs (AMD EPYC).", "r²SCAN relaxation, 6 runs (spin-polarised): from 30 s (12 atoms, 288 k-points, 6 steps) to 1.8 min (24 atoms, 128 k-points, 8 steps) on 16 vCPUs (AMD EPYC), summing to 7.5 min.", "r²SCAN single point, 21 runs (12 atoms, light settings): from 18 s (320 k-points) to 78 s (320 k-points, spin-polarised) on 4 vCPUs (AMD EPYC), summing to 14 min.", "r²SCAN single point, 51 runs (spin-polarised): from 11 s (12 atoms, 384 k-points, light settings) to 92 s (24 atoms, 160 k-points, light settings) on 16 vCPUs (AMD EPYC), summing to 30 min.", "r²SCAN single point, with its SCF unconverged (12 atoms, 320 k-points, spin-polarised, light settings): 7.5 min on 4 vCPUs (AMD EPYC).", "r²SCAN single point with band energies (24 atoms, 280 k-points, bands at 195 k-points, spin-polarised): 3.2 min on 16 vCPUs (AMD EPYC).", "r²SCAN single point with density of states (24 atoms, 54 k-points, 432-point k-mesh for the density of states, spin-polarised): 68 s on 16 vCPUs (AMD EPYC).", "r²SCAN+SOC single point with density of states (24 atoms, 54 k-points, 432-point k-mesh for the density of states): 2.9 min on 16 vCPUs (AMD EPYC).", "Together these used 14 vCPU-hours."]}}